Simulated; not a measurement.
{"conductor": "Mo (bcc)", "grain_boundary": "asymmetric 48.9° boundary (1 -4 0)/(-10 -2 7) (Σ51)", "guest": "O", "series": ["One O atom in each repeat of the asymmetric 48.9° boundary (1 -4 0)/(-10 -2 7) (Σ51) of Mo (bcc)"], "method_of_the_energies": "Plane-wave PAW DFT in our DFT code, at 0 K, without vibrations or spin–orbit coupling. The periodic cell has 257 atoms, and two boundaries about 17 Å apart, which an inversion makes alike. r²SCAN relaxed its atoms (to 0.015 eV/Å, on a coarser mesh, and without the program's test for saddles) and its third vector. The energies are single points on a mesh of 16 k-points in the whole zone, in a single layer along the normal, with a Gaussian smearing of 0.15 eV extrapolated to none, and with the search for lower electronic states on. Those in PBEsol and RPBE are on r²SCAN's structures, scaled evenly to each method's own bulk volume. The plane waves fade out smoothly around 540 eV in r²SCAN, 510 eV in PBEsol and 510 eV in RPBE. The segregation energy is the cost of moving the guest to the boundary from the perfect crystal, so a negative one favours the boundary. In the perfect crystal the guest has the lowest of 3 forms that r²SCAN relaxed, in holes that a learned potential proposed or in an atom's place. That cell is fixed, and has 144 sites and 64 k-points. Any of the host's atoms that are gained or lost count at the bulk's energy. The clean boundary has the same cutoffs and k-points.", "method_of_the_resistance": "Landauer transmission at zero bias between two semi-infinite perfect crystals, from plane-wave PAW DFT in our DFT code, in r²SCAN, PBEsol and LAK (the meta-GGA of Lebeda, Aschebrock and Kümmel), all on one structure. The junction's potential comes from a slab of 364 atoms, with about 15 Å or more of each crystal, k-points that span 38 Å or more, a Gaussian smearing of 0.1 eV and no search for lower electronic states. Each crystal's potential comes from a bulk run of its own. The plane waves fade out smoothly around 540 eV in r²SCAN, 510 eV in PBEsol and 570 eV in LAK. The conductance per area, G, is averaged over the electrons' energies at 300 K, with the atoms at rest, and is summed over 42 inequivalent k-points in r²SCAN, on a fixed mesh of 10×8. With G₁ and G₂ the perfect crystals' ballistic conductances, the specific resistance is 1/G − (1/G₁ + 1/G₂)/2, a formula that takes the arriving electrons' directions to be randomised. 1 fΩ m² is 10⁻¹⁵ Ω m². The junction is one boundary of the periodic cell, cut midway to the next on each side, and not relaxed again. The program's second, refined self-consistent run was left out.", "structure_found_by": "The clean boundary is the lowest that r²SCAN relaxed after a search on learned potentials. The learned potential PET-MAD relaxed one O atom in each of 209 of the boundary's holes, which gave 121 unlike sites that lie within 4 Å of its plane and beside a disturbed atom. This series takes that potential's three lowest, and others spread evenly over its ranks. This one was number 3 from the lowest, and r²SCAN relaxed it, with no annealing. The guests repeat with the cell.", "tests": "For three lone O and C atoms at such boundaries in Ru and Cu, finer meshes at the boundary changed the segregation energy by at most 0.025 eV (2.5%). A finer sum over k-points, with 15 Å of each crystal in place of 11, changed the added resistance by at most 3% of itself. Thicker grains weren't tested with a guest. Without one, grains about 1.7 times as thick changed the resistance by 7% in MoSi2, by 4% in Cu and by under 2% in seven other conductors. On 15 ordered grain boundaries in 11 conductors, 25 Å of each crystal in the slab changed the resistance by at most 0.5%. As a second code, SIESTA with TBtrans repeated 21 of our smaller general boundaries and faults in PBEsol, on the same structures and by the same formula. Of those, 9 had guests, and all were drawn at random. Our DFT code's whole resistance differed from SIESTA's by a median 0.9%, and by at most 19%.", "lab_check": "We found no usable measurement of what a known amount of an impurity adds to a boundary's resistance. On elemental metals' clean boundaries this method missed its lab check, as in earlier studies, since real polycrystals resisted up to several times as much. These energies haven't been compared with measurements.", "geometry": {"chosen": "At random, from the boundaries with unlike planes on the two sides that fit a small periodic cell, are turned by over 15° and lie over 10° from a symmetric one, leaving out those near Σ3 to Σ11. It stands for a general boundary, but isn't a draw from a real film's.", "lower grain": {"plane": "(1 -4 0)", "along_x": "[0 0 -1]"}, "upper grain": {"plane": "(-10 -2 7)", "along_x": "[-1 -2 -2]"}, "disorientation_deg": 48.9, "that_smallest_equivalent_rotation's_axis_from_the_boundary's_normal_deg": 46, "sigma": 51, "largest_strain_of_either_grain_in_the_plane_percent": 0.0, "r²SCAN_lattice_constants_A": [3.151, 3.151, 3.151]}, "doubts": ["Some of these results are doubtful; see the notes after them."], "guests_per_nm2": 0.81, "segregation_energy_eV": {"r²SCAN": -2.77, "PBEsol": -2.73, "RPBE": -2.63}, "resistance": {"r²SCAN": {"specific_resistance_fOhm_m2": 1.09, "conductance_per_fOhm_m2": 0.5218, "perfect_crystal's_ballistic_conductance_per_fOhm_m2": {"lower grain": 1.24, "upper grain": 1.18}, "percent_of_channels_reflected": {"lower grain": 58.0, "upper grain": 55.9}, "percent_that_must_reflect_for_want_of_a_channel_at_the_same_wavevector_of_this_cell": {"lower grain": 9.0, "upper grain": 4.0}, "change_in_the_resistance_on_every_other_k_point_percent": 0.3}, "PBEsol": {"specific_resistance_fOhm_m2": 1.05, "conductance_per_fOhm_m2": 0.5424, "perfect_crystal's_ballistic_conductance_per_fOhm_m2": {"lower grain": 1.28, "upper grain": 1.22}, "percent_of_channels_reflected": {"lower grain": 57.8, "upper grain": 55.6}, "percent_that_must_reflect_for_want_of_a_channel_at_the_same_wavevector_of_this_cell": {"lower grain": 9.0, "upper grain": 4.0}, "change_in_the_resistance_on_every_other_k_point_percent": 0.4}, "LAK": {"specific_resistance_fOhm_m2": 1.15, "conductance_per_fOhm_m2": 0.4996, "perfect_crystal's_ballistic_conductance_per_fOhm_m2": {"lower grain": 1.2, "upper grain": 1.14}, "percent_of_channels_reflected": {"lower grain": 58.2, "upper grain": 56.2}, "percent_that_must_reflect_for_want_of_a_channel_at_the_same_wavevector_of_this_cell": {"lower grain": 9.0, "upper grain": 4.0}, "change_in_the_resistance_on_every_other_k_point_percent": 0.3}}, "its_range_across_methods_as_percent_of_their_mean": 9.1, "resistivity_that_one_such_boundary_across_a_line_every_10_nm_would_add_uOhm_cm": {"r²SCAN": 10.9, "PBEsol": 10.5, "LAK": 11.5}, "the_clean_boundary": {"r²SCAN_energy_J_m2": 2.24, "specific_resistance_fOhm_m2": {"r²SCAN": 1.02, "PBEsol": 0.982, "LAK": 1.07}}, "added_resistance": {"fOhm_m2": {"r²SCAN": 0.073, "PBEsol": 0.064, "LAK": 0.08}, "as_percent_of_the_clean": {"r²SCAN": 7.2, "PBEsol": 6.5, "LAK": 7.5}, "agreement": "Every method has the resistance rise.", "fOhm_m2_on_every_other_k_point": {"r²SCAN": 0.069, "PBEsol": 0.056, "LAK": 0.076}}, "the_boundary": {"about": "In r²SCAN, against the perfect crystal with as many atoms. An atom is disturbed if its dozen or so nearest neighbours lie, as a root mean square, over 0.27 Å from their places on either side. Those counts, the distances and the holes are of the host's atoms alone. A guest's neighbours reach to 1.25 times its shortest bond to another element, allowing for the atoms' sizes.", "guests": [{"height_over_the_boundary's_plane_A": -0.6, "neighbours_A": [["Mo", 2.0], ["Mo", 2.02], ["Mo", 2.09], ["Mo", 2.1]], "Voronoi_volume_A3": 12.3, "Bader_charge_e": -1.22}], "the_guest_in_the_bulk": {"sort": "an added atom", "neighbours_A": [["Mo", 1.94], ["Mo", 1.94], ["Mo", 2.12], ["Mo", 2.2], ["Mo", 2.28], ["Mo", 2.42]], "Voronoi_volume_A3": 9.8, "Bader_charge_e": -1.28}, "farthest_that_a_host_atom_moved_A": 1.02, "with_the_guests": {"repeat's_area_A2": 122.8, "excess_volume_A3_per_A2": 0.31, "disturbed_atoms_per_nm2": 35.0, "thickness_of_their_layer_A": 6.6, "change_in_pairs_within_3.8_A_per_nm2": {"Mo–Mo": -10.6}, "shortest_distances_A": {"Mo–Mo": {"here": 2.39, "in_the_bulk": 2.73}}, "roomiest_hole's_distance_to_its_atoms_A": {"here": 2.33, "in_the_bulk": 1.76}}, "clean": {"repeat's_area_A2": 122.8, "excess_volume_A3_per_A2": 0.25, "disturbed_atoms_per_nm2": 34.2, "thickness_of_their_layer_A": 6.2, "change_in_pairs_within_3.8_A_per_nm2": {"Mo–Mo": -9.0}, "shortest_distances_A": {"Mo–Mo": {"here": 2.43, "in_the_bulk": 2.73}}, "roomiest_hole's_distance_to_its_atoms_A": {"here": 2.2, "in_the_bulk": 1.76}}}, "structure": {"repeat_in_the_plane_A": [[9.4523, 0.0, 0.0], [0.0, 12.991, 0.0]], "lower_crystal": {"fills_the_heights_below_A": 0.0, "vectors_A": [[-3.1508, 0.0, 0.0], [0.0, -12.991, 0.0], [1.5754, -4.9671, 0.3821]], "atoms_A": [["Mo", 8.665, 8.979, -0.191]]}, "atoms_between_A": [["Mo", 0.783, 4.015, 0.184], ["Mo", 3.934, 4.014, 0.185], ["Mo", 7.083, 4.012, 0.187], ["Mo", 8.667, 12.035, 0.57], ["Mo", 2.369, 12.032, 0.576], ["Mo", 5.516, 12.031, 0.582], ["Mo", 0.789, 7.073, 0.954], ["Mo", 3.94, 7.069, 0.957], ["Mo", 7.09, 7.062, 0.974], ["Mo", 2.361, 2.099, 1.32], ["Mo", 8.659, 2.102, 1.329], ["Mo", 5.511, 2.1, 1.337], ["Mo", 0.79, 10.127, 1.715], ["Mo", 3.942, 10.123, 1.727], ["Mo", 7.088, 10.119, 1.738], ["Mo", 2.362, 5.159, 2.079], ["Mo", 8.659, 5.158, 2.111], ["Mo", 5.511, 5.16, 2.114], ["Mo", 7.09, 0.189, 2.483], ["Mo", 0.788, 0.189, 2.489], ["Mo", 3.944, 0.184, 2.493], ["Mo", 2.372, 8.213, 2.869], ["Mo", 8.665, 8.215, 2.874], ["Mo", 5.519, 8.21, 2.875], ["Mo", 0.775, 3.259, 3.232], ["Mo", 7.079, 3.257, 3.236], ["Mo", 3.93, 3.253, 3.239], ["Mo", 8.663, 11.279, 3.616], ["Mo", 2.375, 11.274, 3.645], ["Mo", 5.514, 11.267, 3.662], ["Mo", 0.771, 6.321, 3.99], ["Mo", 3.942, 6.301, 4.016], ["Mo", 7.087, 6.287, 4.067], ["Mo", 8.655, 1.345, 4.359], ["Mo", 2.35, 1.345, 4.361], ["Mo", 5.505, 1.332, 4.383], ["Mo", 0.796, 9.386, 4.703], ["Mo", 7.075, 9.34, 4.77], ["Mo", 3.945, 9.374, 4.784], ["Mo", 2.355, 4.413, 5.077], ["Mo", 8.633, 4.411, 5.163], ["Mo", 5.491, 4.417, 5.194], ["Mo", 7.088, 12.458, 5.526], ["Mo", 0.826, 12.41, 5.546], ["Mo", 3.977, 12.392, 5.592], ["Mo", 2.413, 7.432, 5.879], ["Mo", 5.531, 7.413, 5.92], ["Mo", 8.595, 7.445, 5.966], ["Mo", 7.033, 2.509, 6.216], ["Mo", 3.917, 2.437, 6.222], ["Mo", 0.678, 2.516, 6.255], ["Mo", 8.673, 10.555, 6.568], ["Mo", 5.517, 10.471, 6.739], ["Mo", 2.428, 10.597, 6.768], ["Mo", 0.798, 5.633, 6.966], ["Mo", 3.96, 5.6, 7.167], ["Mo", 8.766, 0.569, 7.34], ["Mo", 2.417, 0.553, 7.41], ["Mo", 7.145, 5.429, 7.426], ["Mo", 0.874, 8.635, 7.493], ["Mo", 5.507, 0.595, 7.531], ["Mo", 3.894, 8.578, 7.784], ["Mo", 2.28, 3.566, 7.844], ["O", 7.119, 10.19, 7.938], ["Mo", 5.243, 3.52, 8.153], ["Mo", 6.488, 7.79, 8.39], ["Mo", 7.295, 12.122, 8.706], ["Mo", 7.598, 2.484, 8.792], ["Mo", 9.028, 7.092, 9.109], ["Mo", 0.044, 4.45, 9.206], ["Mo", 1.183, 12.077, 9.214], ["Mo", 8.577, 9.72, 9.219], ["Mo", 0.732, 1.863, 9.34], ["Mo", 2.308, 6.77, 9.444], ["Mo", 1.832, 9.501, 9.675], ["Mo", 3.904, 11.807, 9.696], ["Mo", 3.431, 1.464, 9.75], ["Mo", 2.952, 4.212, 10.044], ["Mo", 4.968, 6.431, 10.061], ["Mo", 4.432, 9.123, 10.243], ["Mo", 5.968, 1.078, 10.474], ["Mo", 5.552, 3.774, 10.608], ["Mo", 6.419, 11.283, 10.864], ["Mo", 7.53, 5.987, 10.915], ["Mo", 6.998, 8.634, 10.947], ["Mo", 8.578, 0.626, 11.113], ["Mo", 8.114, 3.342, 11.172], ["Mo", 9.129, 11.001, 11.359], ["Mo", 0.242, 8.257, 11.523], ["Mo", 0.75, 5.646, 11.594], ["Mo", 1.81, 0.265, 11.723], ["Mo", 1.277, 2.942, 11.723], ["Mo", 2.313, 10.644, 11.921], ["Mo", 2.863, 7.902, 12.065], ["Mo", 3.375, 5.299, 12.251], ["Mo", 3.897, 2.541, 12.357], ["Mo", 4.381, 12.911, 12.388], ["Mo", 4.904, 10.219, 12.623], ["Mo", 5.45, 7.525, 12.736], ["Mo", 5.991, 4.886, 12.897], ["Mo", 6.516, 2.159, 13.004], ["Mo", 7.025, 12.523, 13.1], ["Mo", 7.573, 9.812, 13.289], ["Mo", 8.094, 7.144, 13.389], ["Mo", 8.624, 4.478, 13.512], ["Mo", 9.153, 1.775, 13.605], ["Mo", 0.216, 12.13, 13.729], ["Mo", 0.748, 9.45, 13.871], ["Mo", 1.265, 6.771, 14.02], ["Mo", 1.796, 4.092, 14.136], ["Mo", 2.312, 1.412, 14.235], ["Mo", 2.83, 11.755, 14.361], ["Mo", 3.352, 9.08, 14.502], ["Mo", 3.881, 6.403, 14.653], ["Mo", 4.412, 3.713, 14.768], ["Mo", 4.934, 1.034, 14.885], ["Mo", 5.455, 11.371, 15.013], ["Mo", 5.979, 8.692, 15.162], ["Mo", 6.516, 6.015, 15.281], ["Mo", 7.041, 3.326, 15.402], ["Mo", 7.574, 0.655, 15.529], ["Mo", 8.092, 10.984, 15.659], ["Mo", 8.615, 8.307, 15.805], ["Mo", 9.146, 5.628, 15.915], ["Mo", 0.219, 2.946, 16.042], ["Mo", 0.744, 0.27, 16.16], ["Mo", 1.262, 10.601, 16.299], ["Mo", 1.785, 7.935, 16.43], ["Mo", 2.313, 5.248, 16.551]], "upper_crystal": {"fills_the_heights_above_A": 16.614, "vectors_A": [[9.4523, 0.0, 0.0], [0.0, 12.991, 0.0], [0.5251, -2.6746, 0.1274]], "atoms_A": [["Mo", 2.313, 5.248, 16.551]]}}, "notes_on_the_results": {"doubts": ["The host has changed its form, which the added resistance includes. With the guests taken out again, r²SCAN relaxes it to 0.02 eV a repeat below the clean form, where it has 1.04 fΩ m² against the clean form's 1.02."]}, "run_times": ["relaxations of the guest in the boundary's holes, on the learned potential PET-MAD (257 atoms): 922 s on 32 vCPUs (AMD EPYC).", "r²SCAN relaxation of the boundary with its guest, in our DFT code (257 atoms): 22 s on one H200.", "r²SCAN single points of the grains' perfect crystals, in our DFT code, 2 runs (1 atoms): 8 to 14 s each on one H200.", "r²SCAN relaxation of the clean boundary, in our DFT code (255 atoms): 17 s on one H200.", "relaxations of the guest in the perfect crystal's holes, on the learned potential PET-MAD (145 atoms): 72 s on 32 vCPUs (AMD EPYC).", "r²SCAN relaxation of the guest in the perfect crystal, in our DFT code, 3 runs (144 to 145 atoms): 22 to 33 s each on one H200.", "r²SCAN single point of the perfect supercell, in our DFT code, 2 runs (144 atoms): 8 to 79 s each on one H200.", "r²SCAN single point of the guest in the perfect crystal, in our DFT code (145 atoms): 90 s on one H200.", "PBEsol relaxation of the bulk, in our DFT code (1 atoms): 7 s on 16 vCPUs (AMD EPYC).", "PBEsol single point of the guest in the perfect crystal, in our DFT code (145 atoms): 57 s on one H200.", "PBEsol single point of the perfect supercell, in our DFT code (144 atoms): 38 s on one H200.", "RPBE relaxation of the bulk, in our DFT code (1 atoms): 9 s on 16 vCPUs (AMD EPYC).", "RPBE single point of the guest in the perfect crystal, in our DFT code (145 atoms): 58 s on one H200.", "RPBE single point of the perfect supercell, in our DFT code (144 atoms): 38 s on one H200.", "r²SCAN single point of the bicrystal with its guests, in our DFT code (257 atoms): 147 s on one H200.", "PBEsol single point of the bicrystal with its guests, in our DFT code (257 atoms): 78 s on one H200.", "PBEsol single points of the grains' perfect crystals, in our DFT code (1 atoms): 10 s on one H200.", "RPBE single point of the bicrystal with its guests, in our DFT code (257 atoms): 96 s on one H200.", "RPBE single points of the grains' perfect crystals, in our DFT code (1 atoms): 11 s on one H200.", "r²SCAN single point of the bicrystal, in our DFT code (255 atoms): 132 s on one H200.", "PBEsol single point of the bicrystal, in our DFT code (255 atoms): 97 s on one H200.", "RPBE single point of the bicrystal, in our DFT code (255 atoms): 71 s on one H200.", "r²SCAN transmission in our DFT code, 3 runs (363 to 364 atoms): 357 to 380 s each on one H200.", "PBEsol transmission in our DFT code, 2 runs (363 to 364 atoms): 322 to 324 s each on one H200.", "LAK transmission in our DFT code, 2 runs (363 to 364 atoms): 389 to 420 s each on one H200.", "r²SCAN relaxation of the boundary with its guests taken out again, in our DFT code (255 atoms): 24 s on one H200."]}